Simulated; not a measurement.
{"formula": "Ba2AuO2Br", "space_group": "R-3m", "property": "band gap", "method": {"name": "HSE06, without phonons or spin–orbit coupling, but for the values that name the coupling", "program": "dft", "known_error": "In our tests on 150 semiconductors to which it gave 1 to 4 eV, HSE06 missed the measured gap by 0.3 eV on average, and was up to about 1 eV too narrow in ionic ones."}, "notes": ["The change that spin–orbit coupling makes to the gap is from HSE06 made self-consistent with it.", "In our tests on 16 gaps under 4 eV, HSE06 with the coupling was 0.2 eV narrower than measured on average, and it can be 1 eV narrower in an ionic crystal.", "Coordinates of k are in the reciprocal axes of the conventional cell."], "values": {"band_gap_eV": 3.48, "gap_type": "direct", "valence_top_at": "zone-boundary point k = (0.5, 0, 0.5)", "conduction_bottom_at": "zone-boundary point k = (0.5, 0, 0.5)", "least_direct_gap_eV": 3.48, "band_gap_with_spin_orbit_eV": 3.36, "least_direct_gap_with_spin_orbit_eV": 3.36}, "structure": {"cell": {"a": 4.317, "c": 29.646}, "sites": [["Ba", "6c", 0, 0, 0.2462], ["Au", "3a", 0, 0, 0], ["O", "6c", 0, 0, 0.0674], ["Br", "3b", 0, 0, 0.5]], "relaxed_in": "r²SCAN+rVV10", "starting_structure": "a calculated one, made by putting other elements into a structure from the Materials Project or the Crystallography Open Database and relaxing it with the learned potential PET-OMat"}, "ground_state": {"method": "r²SCAN+rVV10", "program": "dft", "energy_above_hull_meV_per_atom": 10, "band_gap_eV": 2.5, "band_gap_with_spin_orbit_eV": 2.38, "magnetic_order": "none"}, "run_times": {"this_property": ["HSE06 single point with band energies, 2 runs (6 atoms): 7 s (32 k-points, bands at 1 k-point) and 12 s (64 k-points, bands at 3 k-points) on 16 vCPUs.", "HSE06+SOC single point with band energies (6 atoms, 32 k-points, bands at 1 k-point): 24 s on 16 vCPUs (AMD EPYC).", "Together these used 11 vCPU-minutes."]}}